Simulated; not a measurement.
{"formula": "PaU2O8", "space_group": "Pmma", "property": "Bader charges", "method": {"name": "r²SCAN, with Bader's analysis of the density", "program": "our DFT code", "known_error": "In our tests on over 100 crystals, our DFT code's and VASP's mean charges of an element differed by 0.01 e in the median, and by about 0.3 e at most, in perchlorates, where our DFT code's match a calculation with all the electrons."}, "notes": ["Sites are numbered by element in the order of the structure's list, and are given only where an element's atoms differ by 0.05 e or more.", "A Bader charge is not an oxidation state: in a salt it's usually smaller, and in an alloy it also counts how the atoms share the space.", "Our own script averages the atoms' charges, and gives any maximum of the density on a bond between two like atoms of a non-metal or metalloid to those atoms.", "The values leave out spin–orbit coupling.", "The remaining notes are on the crystal's structure and ground state.", "Few compounds of Pa have been made, so a missing competing phase is likelier than usual.", "A partly filled 5f shell has several states in r²SCAN, and a calculation can end in one that is up to 0.1 eV per atom above the lowest, with another gap and another ranking of the magnetic orders.", "The ground state's moments on uranium are the spins alone, without the orbital moments that spin–orbit coupling brings. The real moments on uranium, and their order, may be quite different, or they may vanish.", "r²SCAN puts the filled 5f levels of uranium too high and the empty ones too low, so the real gap may be much wider than r²SCAN's, as it was by 1.5 to 2 eV in our tests of three dioxides.", "The ground state's band edges weren't searched for again with spin–orbit coupling, so its gap with that may be too wide. The ground state's two gaps alone don't show whether spin–orbit coupling has inverted the bands.", "With spin–orbit coupling a gap in r²SCAN is usually too narrow, unless the bands are inverted, so it needn't be nearer the real one than the gap without.", "r²SCAN can choose the wrong magnetic order, or give one to a crystal that really has none."], "values": {"mean_charges_e": {"Pa": 3.05, "U": 2.98, "O": -1.13}, "charges_of_unlike_sites_e": {"U1": 2.91, "U2": 3.05, "O1": -1.14, "O2": -1.15, "O3": -1.09, "O4": -1.05, "O5": -1.16, "O6": -1.13}, "mean_basin_volumes_Å3": {"Pa": 15.3, "U": 14.9, "O": 15.6}}, "structure": {"cell": {"a": 7.145, "b": 4.159, "c": 11.478}, "sites": [["Pa", "2e", 0.25, 0, 0.0666], ["U", "2e", 0.25, 0, 0.4305], ["U", "2e", 0.25, 0, 0.7481], ["O", "2e", 0.25, 0, 0.2521], ["O", "2f", 0.25, 0.5, 0.0607], ["O", "2f", 0.25, 0.5, 0.4357], ["O", "2f", 0.25, 0.5, 0.7494], ["O", "4i", 0.0695, 0, 0.8923], ["O", "4i", 0.0696, 0, 0.6064]], "relaxed_in": "r²SCAN", "starting_structure": "a guess, made by putting other elements into another crystal's structure, and relaxing or resizing it with learned potentials"}, "ground_state": {"method": "r²SCAN", "program": "our DFT code", "energy_above_hull_meV_per_atom": 0, "magnetic_order": "antiferromagnetic"}, "run_times": {"this_property": ["Our DFT code, r²SCAN single point with Bader charges (44 atoms, 64 k-points, spin-polarised): 63 s on 16 vCPUs (AMD EPYC)."]}}